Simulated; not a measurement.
{"formula": "Na3AmSb2", "space_group": "P-3m1", "property": "electric field gradients and quadrupole couplings", "method": {"name": "r²SCAN+rVV10", "program": "dft", "known_error": "In our tests on 74 crystals, none a known magnet or with a U, 83 quadrupole couplings lay typically 10% from the measured ones, but small ones can be far off, and in four salts with nearly degenerate d orbitals Fe's Mössbauer splittings were mostly 1.6 to 3 times too large."}, "notes": ["The gradients are for atoms at rest. Vzz is the tensor's principal value of largest size. A coupling is the size of eQVzz/h, for the isotope's tabulated quadrupole moment Q (Stone, IAEA, INDC(NDS)-0833, 2021). A site's number counts its element's sites in the structure's order.", "Spin–orbit coupling is left out, which can move the gradients at and beside Am and Sb. In our tests it moved some heavy elements' by next to nothing, and Bi's in Bi₂Se₃ by over half.", "The gradients are those of the magnetic state, whose order, uneven filling of the orbitals or slight distortion can give a site a gradient or an asymmetry that the structure's symmetry forbids. Where it makes a site's atoms differ, the largest is given. An NQR line leaves out the hyperfine field of that order, which would split it.", "The remaining notes are on the crystal's structure and ground state.", "Nearly all the compounds of Am from which the hull is built are copies of like elements' compounds, so a missing competing phase is likelier than usual.", "A partly filled 5f shell has several states in r²SCAN, and a calculation can end in one that is up to 0.1 eV per atom above the lowest, with another gap and another ranking of the magnetic orders. In our tests, r²SCAN's volumes for metals with moments on americium ran from 4 to 15% too large. In our tests against measurement, r²SCAN bound trivalent americium too weakly, by about 0.8 eV for each Am atom, and tetravalent by 0.4. So it can make americium divalent where it really isn't.", "The ground state's moments on americium are the spins alone, without the orbital moments that spin–orbit coupling brings. In trivalent americium, the usual kind, the orbital moment cancels the spin, so americium may really have no moment.", "DFT can miss strong correlation in the 5f bands of americium, so the real states at the Fermi level may be quite different.", "r²SCAN+rVV10 can give a metal moments that are too large, or that the real one lacks, and can choose the wrong order."], "values": {"sites": {"Na1": {"Vzz_1e21_V_per_m2": -0.3, "asymmetry": 0.0, "isotope": "23Na", "quadrupole_coupling_size_MHz": 0.747, "highest_NQR_line_MHz": 0.374}, "Na2": {"Vzz_1e21_V_per_m2": 0.64, "asymmetry": 0.0, "isotope": "23Na", "quadrupole_coupling_size_MHz": 1.6, "highest_NQR_line_MHz": 0.8}, "Am": {"Vzz_1e21_V_per_m2": null}, "Sb": {"Vzz_1e21_V_per_m2": 8.34, "asymmetry": 0.0, "Vzz_axis": "along c (towards a neighbouring Na)", "isotope": "121Sb", "quadrupole_coupling_size_MHz": 109, "highest_NQR_line_MHz": 32.8}}}, "structure": {"cell": {"a": 5.033, "c": 7.423}, "sites": [["Na", "1a", 0, 0, 0], ["Na", "2d", "1/3", "2/3", 0.1736], ["Am", "1b", 0, 0, 0.5], ["Sb", "2d", "1/3", "2/3", 0.7203]], "relaxed_in": "r²SCAN+rVV10", "starting_structure": "a guess, made by putting other elements into another crystal's structure, with its cell estimated from like compounds, by learned potentials and a fit to DFT's volumes"}, "ground_state": {"method": "r²SCAN+rVV10", "program": "dft", "energy_above_hull_meV_per_atom": 46, "magnetic_order": "antiferromagnetic"}, "notes_on_the_results": {"notes": ["In 10²¹ V/m², Vzz comes out as +7.66 (asymmetry 0.00) at Am. That isn't given as a value, since the f shell may be partly filled, and this calculation can't be relied on for which of its orbitals are filled.", "By Löwdin's projections, Sb's p orbital along the axis of Vzz holds 1.37 electrons, and the two across it 1.41 each on average. These counts move charge from anions to cations, so they compare only between sites with like neighbours, and to about 0.03 electron. In our tests an imbalance of under 0.2 electron followed the gradient poorly.", "At Na1 and Na2, a coarser mesh of k-points may change the gradient by up to a quarter, or by 0.04 × 10²¹ V/m² where it is small."]}, "run_times": {"this_property": ["r²SCAN+rVV10 single point with electric field gradients, 2 runs (12 atoms, spin-polarised): 52 s (400 k-points) and 70 s (845 k-points) on 16 vCPUs (Intel Xeon).", "r²SCAN+rVV10 single point (12 atoms, 400 k-points, spin-polarised): 57 s on 16 vCPUs (Intel Xeon).", "Together these used 48 vCPU-minutes."]}}